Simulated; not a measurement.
{"formula": "CsK2Ca2Cl7", "space_group": "I4/mmm", "property": "effective masses", "method": {"name": "r²SCAN+rVV10 without spin–orbit coupling or phonons, as the bare bands' conductivity masses, averaged over each edge's carriers at 300 K", "program": "The DFT code and BoltzTraP2 26.3.1", "known_error": "We have no test on bands as narrow as its holes', whose masses depend strongly on the functional, and whose real carriers often hop as small polarons, while in our tests the electrons' masses of 12 semiconductors were 8% off HSE06's."}, "notes": ["A carrier's mass is the harmonic mean over directions.", "The distance to the next band is the least at one k-point, among the states within 0.1 eV of the edge.", "Coordinates of k are in the reciprocal axes of the conventional cell.", "The remaining notes are on the crystal's structure and ground state.", "The gap of a halide in r²SCAN+rVV10 is typically 25 to 35% too narrow, by our tests."], "values": {"electron_mass_mₑ": 0.48, "electron_masses_by_direction_mₑ": {"in the ab plane": 0.47, "along c": 0.5}, "electron_density_of_states_mass_mₑ": 0.47, "effective_density_of_conduction_states_at_300_K_per_cm3": 8e+18, "conduction_bottom_at": "Γ", "distance_to_the_next_conduction_band_eV": 0.14, "hole_mass_mₑ": 5.8, "hole_masses_by_direction_mₑ": {"in the ab plane": 5.6, "along c": 6.1}, "hole_density_of_states_mass_mₑ": 6.2, "effective_density_of_valence_states_at_300_K_per_cm3": 3.8e+20, "valence_top_at": "zone-boundary point k = (0.5, 0.5, 0)", "distance_to_the_next_valence_band_eV": 0.0}, "structure": {"cell": {"a": 5.323, "c": 26.316}, "sites": [["Cs", "2a", 0, 0, 0], ["K", "4e", 0, 0, 0.1817], ["Ca", "4e", 0, 0, 0.3964], ["Cl", "2b", 0, 0, 0.5], ["Cl", "4e", 0, 0, 0.296], ["Cl", "8g", 0, 0.5, 0.101]], "relaxed_in": "r²SCAN+rVV10", "starting_structure": "a calculated one, made by putting other elements into a structure from the Materials Project or the Crystallography Open Database and relaxing it with the learned potential PET-OMat"}, "ground_state": {"method": "r²SCAN+rVV10", "program": "dft", "energy_above_hull_meV_per_atom": 34, "magnetic_order": "none"}, "run_times": {"this_property": ["r²SCAN+rVV10 single point with band energies, 2 runs (12 atoms, 25 k-points): 5 s (bands at 3 k-points) and 10 s (bands at 22 k-points) on 4 vCPUs (AMD EPYC).", "r²SCAN+rVV10 single point with band energies, 4 runs (12 atoms, 25 k-points): from 8 s (bands at 122 k-points) to 19 s (bands at 109 k-points) on 16 vCPUs, summing to 47 s.", "BoltzTraP2, band interpolation and Boltzmann transport (12 atoms, 9 bands, 216 irreducible k-points): 8 s on 4 vCPUs (AMD EPYC).", "Together these used 14 vCPU-minutes."]}}